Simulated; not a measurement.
{"formula": "Ni2NbBO6", "space_group": "Pnma", "property": "refractive index and optical absorption", "method": {"name": "r²SCAN+U by independent particles, moved to HSE06's gap, without excitons, local fields, phonons or spin–orbit coupling", "program": "dft", "known_error": "We have no test on magnets, and in our tests on 54 other crystals with direct gaps over 1.2 eV, it missed the refractive index measured below the gap by 3% on average."}, "notes": ["In a magnet one shift for all transitions is crude, and those within an ion's own shell, which colour many such crystals, are missing.", "The onsets share the error of HSE06's gap. In our tests on 44 magnetic insulators of 3d metals, HSE06 missed the measured gap, mostly an edge of absorption, by 0.7 eV on average, and was usually too wide.", "Coordinates of k are in the reciprocal axes of the conventional cell.", "The remaining notes are on the crystal's structure and ground state.", "In our tests on oxides of divalent Mn or Ni, the gap in r²SCAN with a U was mostly too narrow, by up to 1.8 eV.", "r²SCAN+U can choose the wrong magnetic order, or give one to a crystal that really has none."], "values": {"refractive_index_at_long_wavelengths": 2.08, "electronic_permittivity": 4.34, "refractive_index_at_589_nm": 2.14, "refractive_index_at_589_nm_by_polarisation": {"along a": 2.06, "along b": 2.21, "along c": 2.14}, "birefringence_at_long_wavelengths": 0.133, "birefringence_at_589_nm": 0.151, "abbe_number": 28, "onset_of_direct_absorption_at_1_per_μm_eV": 4.43, "onset_above_band_gap_eV": 0.02, "onset_of_direct_absorption_at_10_per_μm_eV": 4.63, "direct_absorption_at_589_nm_per_μm": 0, "efficiency_of_an_ideal_solar_cell_0.5_μm_thick_by_direct_absorption_percent": 0.0}, "structure": {"cell": {"a": 10.091, "b": 8.633, "c": 4.496}, "sites": [["Ni", "8d", 0.1354, 0.0701, 0.0207], ["Nb", "4c", 0.4195, 0.25, 0.0251], ["B", "4c", 0.2261, 0.25, 0.5909], ["O", "4c", 0.0844, 0.25, 0.7168], ["O", "4c", 0.2271, 0.25, 0.2721], ["O", "8d", 0.0393, 0.5836, 0.7587], ["O", "8d", 0.2081, 0.6158, 0.2404]], "relaxed_in": "r²SCAN+U (U = 2.4 eV on Ni)", "starting_structure": "a measured one from the Crystallography Open Database"}, "ground_state": {"method": "r²SCAN+U", "program": "dft", "energy_above_hull_meV_per_atom": 0, "magnetic_order": "antiferromagnetic"}, "notes_on_the_results": {"notes": ["Every transition is moved up by 1.07 eV, which makes the least direct gap 4.41 eV, as in HSE06. That is also its band gap.", "The transition across r²SCAN+U's least direct gap, at a point near k = (0.26, 0.41, 0), is weak: its Kane energy 2|p|²/m is 0.17 eV, as a mean over polarisations (0.03 along a, 0.24 along b and 0.25 along c). That is summed over the 2 transitions within about 0.03 eV of the lowest. The first transition at that point whose mean Kane energy is 1 eV or more lies 2.04 eV higher.", "The polarisations' onsets lie close together: their spread, from where one reaches 1 per μm to where all do, is 0.04 eV.", "Up to 11 eV, the mean ε₂, smoothed, has peaks of 4.3 at 5.9 eV and 4.2 at 10.0 eV."]}, "run_times": {"this_property": ["HSE06 single point with band energies (40 atoms, 20 k-points, bands at 10 k-points, spin-polarised): 2.4 min on 16 vCPUs (AMD EPYC).", "r²SCAN+U single point with independent-particle optics, 2 runs (40 atoms, 108 k-points, spin-polarised): 2.0 min (1 k-point for the optics, 116 empty bands) and 40 min (156 empty bands) on 16 vCPUs (AMD EPYC).", "Together these used 12 vCPU-hours."]}}